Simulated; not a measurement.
{"formula": "Ta3Si", "space_group": "P4_2/n", "property": "surface energy and work function", "of": {"face": "(0 0 1)", "termination": "Ta (out of TaSi), with Si (out of TaSi) at 0.29 Å and Ta at 1.26 Å beneath it as cut"}, "method": {"name": "r²SCAN on a slab", "program": "dft", "known_error": "In our r²SCAN tests, work functions were 0.2 eV too low on average and up to 0.7 (37 faces of 16 crystals), and five elements' mean surface energies within 21% of measurement; compounds' are untested."}, "notes": ["The surface stress is rough: in our test on one face of a metal, it went from 0.8 to 1.9 N/m with the mesh and the thickness.", "The cut isn't flat, but goes round some atoms.", "The cut breaks 38.7 Ta–Ta (2.86 to 3.61 Å) and 15.5 Ta–Si (2.57 to 2.70 Å) bonds per nm², for the two new faces together.", "The slab is bare and stoichiometric. A learned potential (PET-OMat) chose its cut and starting positions, from which r²SCAN relaxed it. A reconstruction may have been missed, and no other thickness was tried.", "The values leave out spin–orbit coupling."], "caution": "The crystal's structure or ground state is in some doubt; see the notes after the results.", "values": {"surface_energy_J_per_m2": 2.84, "work_function_eV": 4.38, "tensile_surface_stress_averaged_over_directions_N_per_m": 2.5, "outer_atoms_move_out_from_slab_middle_A": {"Ta": -0.33}}, "structure": {"origin_choice": 2, "cell": {"a": 10.168, "c": 5.194}, "sites": [["Ta", "8g", 0.0364, 0.563, 0.2357], ["Ta", "8g", 0.104, 0.2312, 0.0244], ["Ta", "8g", 0.1495, 0.6641, 0.7188], ["Si", "8g", 0.045, 0.2194, 0.5308]], "relaxed_in": "r²SCAN", "starting_structure": "a calculated one from the Materials Project", "slab": {"atoms": 64, "thickness_A": 10.4, "surface_cell": {"a": 10.17, "b": 10.17, "gamma": 90.0}}}, "ground_state": {"method": "r²SCAN", "program": "dft", "energy_above_hull_meV_per_atom": 0, "magnetic_order": "none"}, "notes_on_the_results": {"notes": ["Another cut of this face gives 2.97 J/m².", "The remaining notes are on the crystal's structure and ground state.", "Learned potentials relaxed some other structures of this formula and put them higher, and DFT didn't calculate them, so one may still be lower."]}, "run_times": {"this_property": ["The learned potential PET-OMat, first guess at the structure, which DFT may not use (32 atoms): 7 s on 4 vCPUs (Intel Xeon).", "The learned potential PET-OMat, screening and relaxations of candidate slabs, 4 runs: from 39 s (at most 112 atoms, 1 face) to 3.0 min (at most 112 atoms, 8 faces) on 16 vCPUs, summing to 7.2 min.", "r²SCAN relaxation in a fixed cell, 4 runs (64 atoms, cell with vacuum, 6 steps): from 53 s (21 k-points) to 2.6 min (28 k-points) on 16 vCPUs (AMD EPYC), summing to 5.8 min.", "r²SCAN single point, 7 runs: from 44 s (32 atoms, 468 k-points) to 2.5 min (64 atoms, 66 k-points, cell with vacuum) on 16 vCPUs (AMD EPYC), summing to 9.7 min.", "Together these used 6.0 vCPU-hours.", "These runs were for 4 cuts of its faces together."]}}